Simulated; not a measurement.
{"formula": "KCdCl3", "space_group": "Pnma", "property": "infrared spectrum", "method": {"name": "r²SCAN+rVV10, from the harmonic vibrations at Γ and the Born charges, with the response to a field in r²SCAN", "program": "dft", "known_error": "In our tests of r²SCAN on 200 measured infrared and Raman lines of 41 crystals, half of the frequencies were within 1.6% and nine in ten within 7%, soft ones worst, but no intensity was compared with a measurement."}, "notes": ["By symmetry, the optical modes are 10Ag + 5B1g + 10B2g + 5B3g, seen in Raman spectra alone; 9B1u + 4B2u + 9B3u, seen in infrared spectra alone; and 5Au, seen in neither.", "Only a few kinds of bond are examined in naming a mode's motion, so it may also stretch others.", "The lines are at their harmonic, transverse frequencies. Stability away from Γ wasn't calculated. Intensities are areas, averaged over directions and for a mole of the formula as it's written. A relative one has the largest as 100, and is null where symmetry forbids the line. Brackets give the direction of the field that is absorbed. Only the main shares of the kinetic energy are given.", "The remaining notes are on the crystal's structure and ground state.", "The gap of a halide in r²SCAN+rVV10 is typically 25 to 35% too narrow, by our tests."], "caution": "Some of these results are doubtful; see the notes after them.", "values": {"infrared_active_lines": 22, "strongest_line_cm-1": 166, "its_intensity_km_per_mol": 133, "total_intensity_km_per_mol": 613, "highest_polar_longitudinal_frequency_cm-1": 263, "lines": [{"frequency_cm-1": 34, "symmetry": "B1u (∥ c)", "relative_intensity": 0, "raman_active": false, "kinetic_energy": "Cd 58%, Cl 39%"}, {"frequency_cm-1": 35, "symmetry": "Au", "relative_intensity": null, "raman_active": false, "kinetic_energy": "Cd 68%, Cl 30%"}, {"frequency_cm-1": 38, "symmetry": "Ag", "relative_intensity": null, "raman_active": true, "kinetic_energy": "Cl 40%, Cd 37%, K 23%"}, {"frequency_cm-1": 53, "symmetry": "B2g", "relative_intensity": null, "raman_active": true, "kinetic_energy": "Cd 63%, Cl 33%"}, {"frequency_cm-1": 56, "symmetry": "B3u (∥ a)", "relative_intensity": 2, "raman_active": false, "kinetic_energy": "Cd 47%, Cl 39%"}, {"frequency_cm-1": 57, "symmetry": "Ag", "relative_intensity": null, "raman_active": true, "kinetic_energy": "K 47%, Cl 27%, Cd 26%"}, {"frequency_cm-1": 60, "symmetry": "B1g", "relative_intensity": null, "raman_active": true, "kinetic_energy": "K 55%, Cl 44%"}, {"frequency_cm-1": 61, "symmetry": "B1g", "relative_intensity": null, "raman_active": true, "kinetic_energy": "Cd 84%, Cl 16%"}, {"frequency_cm-1": 61, "symmetry": "B3g", "relative_intensity": null, "raman_active": true, "kinetic_energy": "Cd 84%"}, {"frequency_cm-1": 67, "symmetry": "B2u (∥ b)", "relative_intensity": 3, "raman_active": false, "kinetic_energy": "K 39%, Cl 32%, Cd 29%"}, {"frequency_cm-1": 69, "symmetry": "B3u (∥ a)", "relative_intensity": 6, "raman_active": false, "kinetic_energy": "Cl 42%, K 31%, Cd 27%"}, {"frequency_cm-1": 86, "symmetry": "B2g", "relative_intensity": null, "raman_active": true, "kinetic_energy": "Cd 64%, Cl 19%, K 17%"}, {"frequency_cm-1": 88, "symmetry": "B1u (∥ c)", "relative_intensity": 0, "raman_active": false, "kinetic_energy": "Cl 62%, K 25%"}, {"frequency_cm-1": 89, "symmetry": "Ag", "relative_intensity": null, "raman_active": true, "kinetic_energy": "Cd 62%, Cl 32%"}, {"frequency_cm-1": 90, "symmetry": "B3u (∥ a)", "relative_intensity": 6, "raman_active": false, "kinetic_energy": "K 55%, Cl 38%"}, {"frequency_cm-1": 98, "symmetry": "Au", "relative_intensity": null, "raman_active": false, "kinetic_energy": "K 92%"}, {"frequency_cm-1": 99, "symmetry": "B3g", "relative_intensity": null, "raman_active": true, "kinetic_energy": "K 94%"}, {"frequency_cm-1": 106, "symmetry": "B2g", "relative_intensity": null, "raman_active": true, "kinetic_energy": "K 66%, Cl 31%"}, {"frequency_cm-1": 109, "symmetry": "B2g", "relative_intensity": null, "raman_active": true, "kinetic_energy": "Cl 86%"}, {"frequency_cm-1": 110, "symmetry": "Au", "relative_intensity": null, "raman_active": false, "kinetic_energy": "Cl 96%"}, {"frequency_cm-1": 110, "symmetry": "Ag", "relative_intensity": null, "raman_active": true, "kinetic_energy": "Cl 72%, Cd 18%"}, {"frequency_cm-1": 110, "symmetry": "B3g", "relative_intensity": null, "raman_active": true, "kinetic_energy": "Cl 99%"}, {"frequency_cm-1": 113, "symmetry": "B1u (∥ c)", "relative_intensity": 18, "raman_active": false, "kinetic_energy": "K 67%, Cl 27%"}, {"frequency_cm-1": 122, "symmetry": "B2g", "relative_intensity": null, "raman_active": true, "kinetic_energy": "K 71%, Cl 20%"}, {"frequency_cm-1": 122, "symmetry": "B2u (∥ b)", "relative_intensity": 55, "raman_active": false, "kinetic_energy": "Cl 79%, K 16%", "motion": "stretches Cd–Cl"}, {"frequency_cm-1": 123, "symmetry": "Ag", "relative_intensity": null, "raman_active": true, "kinetic_energy": "K 84%"}, {"frequency_cm-1": 127, "symmetry": "B1u (∥ c)", "relative_intensity": 21, "raman_active": false, "kinetic_energy": "K 61%, Cl 34%"}, {"frequency_cm-1": 129, "symmetry": "Au", "relative_intensity": null, "raman_active": false, "kinetic_energy": "Cl 91%", "motion": "stretches Cd–Cl"}, {"frequency_cm-1": 130, "symmetry": "B3u (∥ a)", "relative_intensity": 7, "raman_active": false, "kinetic_energy": "K 46%, Cl 37%, Cd 16%"}, {"frequency_cm-1": 133, "symmetry": "B1g", "relative_intensity": null, "raman_active": true, "kinetic_energy": "Cl 55%, K 43%"}, {"frequency_cm-1": 136, "symmetry": "B1u (∥ c)", "relative_intensity": 10, "raman_active": false, "kinetic_energy": "Cl 64%, K 26%"}, {"frequency_cm-1": 138, "symmetry": "B3g", "relative_intensity": null, "raman_active": true, "kinetic_energy": "Cl 97%", "motion": "stretches Cd–Cl"}, {"frequency_cm-1": 139, "symmetry": "B1g", "relative_intensity": null, "raman_active": true, "kinetic_energy": "Cl 100%", "motion": "stretches Cd–Cl"}, {"frequency_cm-1": 141, "symmetry": "B3u (∥ a)", "relative_intensity": 81, "raman_active": false, "kinetic_energy": "Cl 64%, K 32%"}, {"frequency_cm-1": 141, "symmetry": "B2u (∥ b)", "relative_intensity": 15, "raman_active": false, "kinetic_energy": "Cl 70%, K 30%"}, {"frequency_cm-1": 149, "symmetry": "Ag", "relative_intensity": null, "raman_active": true, "kinetic_energy": "Cl 71%, K 28%"}, {"frequency_cm-1": 150, "symmetry": "B2g", "relative_intensity": null, "raman_active": true, "kinetic_energy": "Cl 70%, K 26%"}, {"frequency_cm-1": 166, "symmetry": "B2u (∥ b)", "relative_intensity": 100, "raman_active": false, "kinetic_energy": "Cl 78%, Cd 21%", "motion": "stretches Cd–Cl"}, {"frequency_cm-1": 166, "symmetry": "B3u (∥ a)", "relative_intensity": 0, "raman_active": false, "kinetic_energy": "Cl 97%", "motion": "stretches Cd–Cl"}, {"frequency_cm-1": 167, "symmetry": "Au", "relative_intensity": null, "raman_active": false, "kinetic_energy": "Cl 78%, Cd 20%", "motion": "stretches Cd–Cl"}, {"frequency_cm-1": 167, "symmetry": "Ag", "relative_intensity": null, "raman_active": true, "kinetic_energy": "Cl 90%", "motion": "stretches Cd–Cl"}, {"frequency_cm-1": 177, "symmetry": "B1u (∥ c)", "relative_intensity": 0, "raman_active": false, "kinetic_energy": "Cl 93%", "motion": "stretches Cd–Cl"}, {"frequency_cm-1": 181, "symmetry": "B2g", "relative_intensity": null, "raman_active": true, "kinetic_energy": "Cl 90%", "motion": "stretches Cd–Cl"}, {"frequency_cm-1": 183, "symmetry": "B3u (∥ a)", "relative_intensity": 38, "raman_active": false, "kinetic_energy": "Cl 77%, Cd 20%", "motion": "stretches Cd–Cl"}, {"frequency_cm-1": 185, "symmetry": "B1u (∥ c)", "relative_intensity": 41, "raman_active": false, "kinetic_energy": "Cl 64%, Cd 35%", "motion": "stretches Cd–Cl"}, {"frequency_cm-1": 193, "symmetry": "B3g", "relative_intensity": null, "raman_active": true, "kinetic_energy": "Cl 86%", "motion": "stretches Cd–Cl"}, {"frequency_cm-1": 194, "symmetry": "B1g", "relative_intensity": null, "raman_active": true, "kinetic_energy": "Cl 85%", "motion": "stretches Cd–Cl"}, {"frequency_cm-1": 204, "symmetry": "Ag", "relative_intensity": null, "raman_active": true, "kinetic_energy": "Cl 81%, Cd 18%", "motion": "stretches Cd–Cl"}, {"frequency_cm-1": 207, "symmetry": "B2g", "relative_intensity": null, "raman_active": true, "kinetic_energy": "Cl 77%, Cd 16%", "motion": "stretches Cd–Cl"}, {"frequency_cm-1": 220, "symmetry": "B1u (∥ c)", "relative_intensity": 37, "raman_active": false, "kinetic_energy": "Cl 84%", "motion": "stretches Cd–Cl"}, {"frequency_cm-1": 226, "symmetry": "Ag", "relative_intensity": null, "raman_active": true, "kinetic_energy": "Cl 93%", "motion": "stretches Cd–Cl"}, {"frequency_cm-1": 228, "symmetry": "B2g", "relative_intensity": null, "raman_active": true, "kinetic_energy": "Cl 95%", "motion": "stretches Cd–Cl"}, {"frequency_cm-1": 232, "symmetry": "B3u (∥ a)", "relative_intensity": 0, "raman_active": false, "kinetic_energy": "Cl 91%", "motion": "stretches Cd–Cl"}, {"frequency_cm-1": 243, "symmetry": "B1u (∥ c)", "relative_intensity": 17, "raman_active": false, "kinetic_energy": "Cl 92%", "motion": "stretches Cd–Cl"}, {"frequency_cm-1": 250, "symmetry": "Ag", "relative_intensity": null, "raman_active": true, "kinetic_energy": "Cl 85%, Cd 15%", "motion": "stretches Cd–Cl"}, {"frequency_cm-1": 255, "symmetry": "B3u (∥ a)", "relative_intensity": 4, "raman_active": false, "kinetic_energy": "Cl 74%, Cd 26%", "motion": "stretches Cd–Cl"}, {"frequency_cm-1": 262, "symmetry": "B2g", "relative_intensity": null, "raman_active": true, "kinetic_energy": "Cl 79%, Cd 19%", "motion": "stretches Cd–Cl"}]}, "structure": {"cell": {"a": 8.687, "b": 3.985, "c": 14.473}, "sites": [["K", "4c", 0.0766, 0.25, 0.1771], ["Cd", "4c", 0.3282, 0.25, 0.9441], ["Cl", "4c", 0.2034, 0.25, 0.7873], ["Cl", "4c", 0.3372, 0.25, 0.5104], ["Cl", "4c", 0.4776, 0.25, 0.1043]], "relaxed_in": "r²SCAN+rVV10", "starting_structure": "a calculated one from the Materials Project"}, "ground_state": {"method": "r²SCAN+rVV10", "program": "dft", "energy_above_hull_meV_per_atom": 0, "magnetic_order": "none"}, "notes_on_the_results": {"notes": ["The second strongest line, at 141 cm⁻¹, is 81% as strong as the strongest, so a small error could make them change places.", "The Born charges, as means over directions and each element's atoms, are 1.23 for K, 2.30 for Cd and −1.18 for Cl. A line's dipole needn't follow from the mean Born charges, since their principal values run from −1.55 to −0.81 for Cl."]}, "run_times": {"this_property": ["r²SCAN+rVV10 finite-difference Γ-point phonons with their ground state (20 atoms, 20 k-points): 83 s on 16 vCPUs (AMD EPYC).", "r²SCAN DFPT permittivity and Born charges with their ground state (20 atoms, 20 k-points, further k-points of its own for the field's response): 24 s on 16 vCPUs (AMD EPYC).", "Together these used 29 vCPU-minutes."]}}